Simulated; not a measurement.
{"series": "Ions by the loss of Cl from PH₃₋ₙClₙ, in the gas", "what_changes": "the number of H ligands that Cl replaces, n", "about": "These values are gathered from the members' own records, and the series may have further members that aren't given here. A pair of members is compared in the methods that have both. The methods disagree on it if two put it in opposite orders, each by more than any stated margin, and it's otherwise too close to tell if one is within that margin. Signs are counted likewise. A percentage is null where the mean size is within the margin. Agreement between methods doesn't show that they're right.", "quantities": [{"quantity": "the threshold at 0 K of dissociative attachment, with the electron on what is lost, in eV", "methods_and_checks": ["A threshold is the least energy that an electron has to bring for the parts at rest, with no barrier or resonance calculated, and a negative one means that the step gives out energy. Single points in PySCF, in a triple-zeta basis with diffuse functions (quadruple zeta for CCSD(T)), on ωB97X-D3(BJ) structures, with a shared spin–orbit shift and, unless the value is vertical, zero-point energy. A member may never have been made. Each ion has the lowest form that any start reached. Other isomers weren't searched for, and may lie lower. Thresholds of attachment aren't checked against measurements."], "members": [{"member": "e⁻ + PH2Cl → PH2 + Cl⁻", "ωB97M-V": -0.2, "PBE0-D3(BJ)": -0.21, "r²SCAN-D4": -0.32, "B2GP-PLYP-D3(BJ)": -0.29, "CCSD(T)": -0.28}, {"member": "e⁻ + PHCl2 → PHCl + Cl⁻", "ωB97M-V": -0.2, "PBE0-D3(BJ)": -0.21, "r²SCAN-D4": -0.29, "B2GP-PLYP-D3(BJ)": -0.28, "CCSD(T)": -0.25}, {"member": "e⁻ + PCl3 → PCl2 + Cl⁻", "ωB97M-V": -0.27, "PBE0-D3(BJ)": -0.28, "r²SCAN-D4": -0.34, "B2GP-PLYP-D3(BJ)": -0.33, "CCSD(T)": -0.3}], "agreement": {"margin": 0.05, "all methods": {"on_each_member's_sign": {"agree": 3, "disagree": 0}, "on_each_pair's_order": {"agree": 0, "disagree": 0, "too_close_to_tell": 3}}, "PBE0-D3(BJ) against ωB97M-V": {"on_each_member's_sign": {"agree": 3, "disagree": 0}, "on_each_pair's_order": {"agree": 2, "disagree": 0, "too_close_to_tell": 1}, "mean_difference": -0.01, "mean_absolute_difference_as_percent_of_the_mean_size": 4.5, "mean_absolute_difference_in_changes_between_members_as_percent_of_their_mean_size": null}, "r²SCAN-D4 against ωB97M-V": {"on_each_member's_sign": {"agree": 3, "disagree": 0}, "on_each_pair's_order": {"agree": 0, "disagree": 0, "too_close_to_tell": 3}, "mean_difference": -0.0933, "mean_absolute_difference_as_percent_of_the_mean_size": 41.8, "mean_absolute_difference_in_changes_between_members_as_percent_of_their_mean_size": null}, "B2GP-PLYP-D3(BJ) against ωB97M-V": {"on_each_member's_sign": {"agree": 3, "disagree": 0}, "on_each_pair's_order": {"agree": 0, "disagree": 0, "too_close_to_tell": 3}, "mean_difference": -0.0767, "mean_absolute_difference_as_percent_of_the_mean_size": 34.3, "mean_absolute_difference_in_changes_between_members_as_percent_of_their_mean_size": null}, "CCSD(T) against ωB97M-V": {"on_each_member's_sign": {"agree": 3, "disagree": 0}, "on_each_pair's_order": {"agree": 0, "disagree": 0, "too_close_to_tell": 3}, "mean_difference": -0.0533, "mean_absolute_difference_as_percent_of_the_mean_size": 23.9, "mean_absolute_difference_in_changes_between_members_as_percent_of_their_mean_size": null}}}, {"quantity": "the threshold at 0 K of dissociative ionisation, in eV", "methods_and_checks": ["A threshold is the least energy that an electron has to bring for the parts at rest, with no barrier or resonance calculated, and a negative one means that the step gives out energy. Single points in PySCF, in a triple-zeta basis with diffuse functions (quadruple zeta for CCSD(T)), on ωB97X-D3(BJ) structures, with a shared spin–orbit shift and, unless the value is vertical, zero-point energy. A member may never have been made. Each ion has the lowest form that any start reached. Other isomers weren't searched for, and may lie lower. The check that follows covers only the members that are marked as within it. On 16 measured thresholds of dissociative ionisation (of halomethanes, three hydrides and three carbonyls), ωB97M-V is off by a mean of 0.25 eV (2.1%), which passes the limit of 3% that was set beforehand, as do its trends."], "members": [{"member": "e⁻ + PH2Cl → PH2⁺ + Cl + 2 e⁻", "ωB97M-V": 13.06, "PBE0-D3(BJ)": 13.3, "r²SCAN-D4": 13.41, "B2GP-PLYP-D3(BJ)": 13.01, "CCSD(T)": 13.04}, {"member": "e⁻ + PHCl2 → PHCl⁺ + Cl + 2 e⁻", "ωB97M-V": 12.34, "PBE0-D3(BJ)": 12.51, "r²SCAN-D4": 12.55, "B2GP-PLYP-D3(BJ)": 12.3, "CCSD(T)": 12.32}, {"member": "e⁻ + PCl3 → PCl2⁺ + Cl + 2 e⁻", "ωB97M-V": 11.82, "PBE0-D3(BJ)": 11.94, "r²SCAN-D4": 11.92, "B2GP-PLYP-D3(BJ)": 11.78, "CCSD(T)": 11.81}], "agreement": {"margin": 0.05, "all methods": {"on_each_member's_sign": {"agree": 3, "disagree": 0}, "on_each_pair's_order": {"agree": 3, "disagree": 0}}, "PBE0-D3(BJ) against ωB97M-V": {"on_each_member's_sign": {"agree": 3, "disagree": 0}, "on_each_pair's_order": {"agree": 3, "disagree": 0}, "mean_difference": 0.177, "mean_absolute_difference_as_percent_of_the_mean_size": 1.4, "mean_absolute_difference_in_changes_between_members_as_percent_of_their_mean_size": 9.7}, "r²SCAN-D4 against ωB97M-V": {"on_each_member's_sign": {"agree": 3, "disagree": 0}, "on_each_pair's_order": {"agree": 3, "disagree": 0}, "mean_difference": 0.22, "mean_absolute_difference_as_percent_of_the_mean_size": 1.8, "mean_absolute_difference_in_changes_between_members_as_percent_of_their_mean_size": 20.2}, "B2GP-PLYP-D3(BJ) against ωB97M-V": {"on_each_member's_sign": {"agree": 3, "disagree": 0}, "on_each_pair's_order": {"agree": 3, "disagree": 0}, "mean_difference": -0.0433, "mean_absolute_difference_as_percent_of_the_mean_size": 0.3, "mean_absolute_difference_in_changes_between_members_as_percent_of_their_mean_size": 0.8}, "CCSD(T) against ωB97M-V": {"on_each_member's_sign": {"agree": 3, "disagree": 0}, "on_each_pair's_order": {"agree": 3, "disagree": 0}, "mean_difference": -0.0167, "mean_absolute_difference_as_percent_of_the_mean_size": 0.1, "mean_absolute_difference_in_changes_between_members_as_percent_of_their_mean_size": 0.8}}}, {"quantity": "the threshold at 0 K of dissociative attachment, with the electron on what remains, in eV", "methods_and_checks": ["A threshold is the least energy that an electron has to bring for the parts at rest, with no barrier or resonance calculated, and a negative one means that the step gives out energy. Single points in PySCF, in a triple-zeta basis with diffuse functions (quadruple zeta for CCSD(T)), on ωB97X-D3(BJ) structures, with a shared spin–orbit shift and, unless the value is vertical, zero-point energy. A member may never have been made. Each ion has the lowest form that any start reached. Other isomers weren't searched for, and may lie lower. Thresholds of attachment aren't checked against measurements."], "members": [{"member": "e⁻ + PH2Cl → PH2⁻ + Cl", "ωB97M-V": 2.15, "PBE0-D3(BJ)": 2.16, "r²SCAN-D4": 2.12, "B2GP-PLYP-D3(BJ)": 2.11, "CCSD(T)": 2.03}, {"member": "e⁻ + PHCl2 → PHCl⁻ + Cl", "ωB97M-V": 1.92, "PBE0-D3(BJ)": 1.97, "r²SCAN-D4": 1.98, "B2GP-PLYP-D3(BJ)": 1.88, "CCSD(T)": 1.81}, {"member": "e⁻ + PCl3 → PCl2⁻ + Cl", "ωB97M-V": 1.7, "PBE0-D3(BJ)": 1.76, "r²SCAN-D4": 1.81, "B2GP-PLYP-D3(BJ)": 1.65, "CCSD(T)": 1.59}], "agreement": {"margin": 0.05, "all methods": {"on_each_member's_sign": {"agree": 3, "disagree": 0}, "on_each_pair's_order": {"agree": 3, "disagree": 0}}, "PBE0-D3(BJ) against ωB97M-V": {"on_each_member's_sign": {"agree": 3, "disagree": 0}, "on_each_pair's_order": {"agree": 3, "disagree": 0}, "mean_difference": 0.04, "mean_absolute_difference_as_percent_of_the_mean_size": 2.1, "mean_absolute_difference_in_changes_between_members_as_percent_of_their_mean_size": 11.1}, "r²SCAN-D4 against ωB97M-V": {"on_each_member's_sign": {"agree": 3, "disagree": 0}, "on_each_pair's_order": {"agree": 3, "disagree": 0}, "mean_difference": 0.0467, "mean_absolute_difference_as_percent_of_the_mean_size": 3.5, "mean_absolute_difference_in_changes_between_members_as_percent_of_their_mean_size": 31.1}, "B2GP-PLYP-D3(BJ) against ωB97M-V": {"on_each_member's_sign": {"agree": 3, "disagree": 0}, "on_each_pair's_order": {"agree": 3, "disagree": 0}, "mean_difference": -0.0433, "mean_absolute_difference_as_percent_of_the_mean_size": 2.3, "mean_absolute_difference_in_changes_between_members_as_percent_of_their_mean_size": 2.2}, "CCSD(T) against ωB97M-V": {"on_each_member's_sign": {"agree": 3, "disagree": 0}, "on_each_pair's_order": {"agree": 3, "disagree": 0}, "mean_difference": -0.113, "mean_absolute_difference_as_percent_of_the_mean_size": 5.9, "mean_absolute_difference_in_changes_between_members_as_percent_of_their_mean_size": 2.2}}}]}